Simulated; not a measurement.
{"formula": "Ca2Pd3Ga4Ge", "space_group": "P-4m2", "property": "electric field gradients and quadrupole couplings", "method": {"name": "r²SCAN", "program": "our DFT code", "known_error": "In our tests on 74 crystals, 83 quadrupole couplings of various elements lay typically 10% from the measured ones, and within 25% four times in five, though small ones can be far off."}, "notes": ["The gradients are for atoms at rest. Vzz is the tensor's principal value of largest size. A coupling is the size of eQVzz/h, for the isotope's tabulated quadrupole moment Q (Stone, IAEA, INDC(NDS)-0833, 2021). A site's number counts its element's sites in the structure's order."], "caution": "Some of these results are doubtful; see the notes after them.", "values": {"sites": {"Ca": {"Vzz_1e21_V_per_m2": 1.58, "asymmetry": 0.4, "isotope": "43Ca", "quadrupole_coupling_size_MHz": 1.55, "highest_NQR_line_MHz": 0.328}, "Pd1": {"Vzz_1e21_V_per_m2": null}, "Pd2": {"Vzz_1e21_V_per_m2": -3.85, "asymmetry": 0.24, "isotope": "105Pd", "quadrupole_coupling_size_MHz": 61.5, "highest_NQR_line_MHz": 18.2}, "Ga1": {"Vzz_1e21_V_per_m2": -2.75, "asymmetry": 0.0, "Vzz_axis": "along c", "isotope": "69Ga", "quadrupole_coupling_size_MHz": 11.4, "highest_NQR_line_MHz": 5.68}, "Ga2": {"Vzz_1e21_V_per_m2": -2.47, "asymmetry": 0.0, "Vzz_axis": "along c", "isotope": "69Ga", "quadrupole_coupling_size_MHz": 10.2, "highest_NQR_line_MHz": 5.1}, "Ga3": {"Vzz_1e21_V_per_m2": 3.46, "asymmetry": 0.85, "Vzz_axis": "at right angles to c", "isotope": "69Ga", "quadrupole_coupling_size_MHz": 14.3, "highest_NQR_line_MHz": 7.96}, "Ge": {"Vzz_1e21_V_per_m2": -7.15, "asymmetry": 0.0, "isotope": "73Ge", "quadrupole_coupling_size_MHz": 33.9, "highest_NQR_line_MHz": 5.64}}}, "structure": {"cell": {"a": 4.18, "c": 10.849}, "sites": [["Ca", "2g", 0, 0.5, 0.2508], ["Pd", "1a", 0, 0, 0], ["Pd", "2g", 0, 0.5, 0.6318], ["Ga", "1c", 0.5, 0.5, 0.5], ["Ga", "1d", 0, 0, 0.5], ["Ga", "2g", 0, 0.5, 0.8605], ["Ge", "1b", 0.5, 0.5, 0]], "relaxed_in": "r²SCAN", "starting_structure": "a calculated one from the Alexandria database"}, "ground_state": {"method": "r²SCAN", "program": "our DFT code", "energy_above_hull_meV_per_atom": 53, "magnetic_order": "none"}, "notes_on_the_results": {"notes": ["In 10²¹ V/m², Vzz comes out as −0.44 (asymmetry 0.00) at Pd1. That isn't given as a value, since it changes much with the k-points.", "By Löwdin's projections, Ga1's p orbital along the axis of Vzz holds 0.82 electrons, and the two across it 0.69 each on average; Ga2's p orbital along the axis of Vzz holds 0.81 electrons, and the two across it 0.69 each on average; Ga3's p orbital along the axis of Vzz holds 0.71 electrons, and the two across it 0.80 each on average. These counts move charge from anions to cations, so they compare only between sites with like neighbours, and to about 0.03 electron. In our tests an imbalance of under 0.2 electron followed the gradient poorly.", "The gradient at Pd2 is what is left of large parts that cancel. In our repeats of gradients over 0.3 × 10²¹ V/m² that passed our other checks, our DFT code's and VASP's sizes differed by over a quarter at 3 of 36 sites of Pd and 12 of 55 of Pt.", "At Ca, Pd2 and Ge, a coarser mesh of k-points may change the gradient by up to a quarter, or by 0.04 × 10²¹ V/m² where it is small.", "Where the asymmetry is near 1, Vzz's sign and axis say little."]}, "run_times": {"this_property": ["Our DFT code, r²SCAN single point with electric field gradients (10 atoms, 2,000 k-points): 29 s on 16 vCPUs (AMD EPYC).", "Our DFT code, r²SCAN single point with electric field gradients (10 atoms, 968 k-points): 52 s on 4 vCPUs (AMD EPYC).", "Our DFT code, r²SCAN single point (10 atoms, 432 k-points): 37 s on 4 vCPUs (AMD EPYC).", "Together these used 14 vCPU-minutes."]}}